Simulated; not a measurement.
{"guest": "W", "face": "C54-TiSi₂(131)", "about": "W in place of Si, from the face inwards. That bears on whether it gathers at the face of a growing film of TiSi2, or is buried in it. The face was cut from the crystal with a = 4.81, b = 8.27, c = 8.54 Å, with Si and Ti outermost.", "method": "Plane-wave PAW DFT in VASP 6.6.1, with its usual datasets at 450 eV. rev-vdW-DF2 made the structures, from the proposals of the learned potential PET-MAD. RPBE, BEEF-vdW and r²SCAN+rVV10 are single points on those, with all lengths scaled to each one's own lattice. The face is an ideal one, in a small cell with no other defect, and energies are electronic unless they say otherwise. The slab is Ti20Si40, 9.8 Å thick with its lowest 18 atoms held, in a cell of 0.74 nm² by 23.3 Å. Its k-mesh is 3×2 shifted for structures and 4×4 shifted for energies, which are extrapolated from a Gaussian smearing of 0.2 eV, and have a dipole correction. The slab's runs have no spin, and each state was tested for a magnet from one start in rev-vdW-DF2. Against rev-vdW-DF2's, lengths are +0.7% in RPBE, -0.1% in BEEF-vdW, -0.4% in r²SCAN+rVV10. The guest is counted from solid W, and the atom that it replaces from solid Si, which needn't be in equilibrium with this compound.", "search": "One Si atom was replaced in each of 4 of its planes. At each site, PET-MAD relaxed 32 starts up to 1.5 Å off the site, and DFT the lowest one or two that stayed within 2.4 Å of it and left the other atoms on theirs. Any structure in which whole planes of the film had slid was set aside, even if lower, since these values are for the unfaulted film. The guest may be lower between the atoms, on top of the face, or where a neighbour has filled the site, none of which is sought here, and nor is any barrier.", "known_errors": ["Our check against measurements, mostly quoted ones, had only lone atoms in pure metals, with no halogen and only two on a lattice site. It added the interstitials' zero-point energies. For the deepest H's energy against the enthalpy of solution in the bulk, in 14 cases (H), rev-vdW-DF2 was off by a mean 0.11 eV (24% of their mean size), and by 21% in the changes between them, which met our mark. The first figure is 42% in RPBE, 52% in BEEF-vdW and 23% in r²SCAN+rVV10. For the face's state against the deepest, beside the enthalpy of segregation, in 15 cases (C, S, Si and H), rev-vdW-DF2 was off by a mean 0.29 eV (23% of their mean size), and by 56% in the changes between them, which missed our mark. The first figure is 25% in RPBE, 25% in BEEF-vdW and 30% in r²SCAN+rVV10. Those on a lattice site were off by 0.70 eV (50%) and 0.75 eV (79%), against measurements that we had marked beforehand as weak.", "In random samples, the differences between a case's states and tops moved by a mean 0.01 eV (1% of their mean size) and at most 0.10 eV, in 174 cases, with two more k-points each way in rev-vdW-DF2. Lone atoms' formation energies then moved by a mean 0.01 eV (1% of their mean size) and at most 0.14 eV, in 171 cases. The Bader charges' grid wasn't tested.", "Our DFT code, a second code with its own datasets, differed on the energies between states and tops by a mean 0.02 eV (1% of their mean size) and at most 0.14 eV, in 122 cases, and in r²SCAN+rVV10 by a mean 0.02 eV (1% of their mean size) and at most 0.15 eV, in 122 cases. It didn't repeat the formation energies.", "On lattice sites, a larger slab moved those differences in rev-vdW-DF2 by a mean 0.11 eV (13% of their mean size) and at most 0.53 eV, in 18 cases, and the formation energies by a mean 0.09 eV (5% of their mean size) and at most 0.59 eV, in 20 cases.", "Between the atoms, a larger slab moved those differences in rev-vdW-DF2 by a mean 0.08 eV (4% of their mean size) and at most 0.37 eV, in 9 cases, and the formation energies by a mean 0.05 eV (4% of their mean size) and at most 0.20 eV, in 9 cases.", "With three times the starts, on the same potential, 1 of 119 states and 1 of 15 tops were new or over 0.05 eV lower."], "sites": [{"site_under_the_outermost_atoms_Å": 0.0, "the_guest_lies": "in the site", "formation_energy_eV": {"rev-vdW-DF2": 2.25, "RPBE": 2.18, "BEEF-vdW": 2.26, "r²SCAN+rVV10": 2.39, "range": "0.21 eV, 9% of their mean size", "signs": "agree"}, "energy_over_that_at_4.6_Å_eV": {"rev-vdW-DF2": 0.26, "RPBE": 0.22, "BEEF-vdW": 0.24, "r²SCAN+rVV10": 0.29, "range": "0.07 eV, 28% of their mean size", "signs": "agree"}, "in_rev-vdW-DF2": {"move_off_the_site_Å": 0.24, "height_over_the_clean_face's_outermost_atoms_Å": -0.2, "nearest_neighbours_Å": {"Ti": [2.53, 2.55, 2.58, 2.91], "Si": [2.62, 2.62, 2.68, 2.79, 3.02]}, "bader_charge_e": -0.37, "largest_move_of_a_film_atom_Å": 0.16, "it_and_its_neighbours_Å": "W 0.00 0.00 -0.20; Ti 0.92 2.32 -0.64; Ti -1.23 0.54 -2.37; Ti -1.22 -2.24 -0.62; Si 1.44 -2.16 -0.52; Si -2.60 -0.12 0.10; Si 1.54 0.52 -2.33; Si -1.72 2.19 -0.43; Ti 2.90 -0.10 -0.06; Si 0.19 -1.55 -2.79"}}, {"site_under_the_outermost_atoms_Å": 0.5, "the_guest_lies": "in the site", "formation_energy_eV": {"rev-vdW-DF2": 1.24, "RPBE": 1.18, "BEEF-vdW": 1.21, "r²SCAN+rVV10": 1.26, "range": "0.08 eV, 7% of their mean size", "signs": "agree"}, "energy_over_that_at_4.6_Å_eV": {"rev-vdW-DF2": -0.75, "RPBE": -0.78, "BEEF-vdW": -0.81, "r²SCAN+rVV10": -0.84, "range": "0.09 eV, 11% of their mean size", "signs": "agree"}, "in_rev-vdW-DF2": {"move_off_the_site_Å": 0.34, "height_over_the_clean_face's_outermost_atoms_Å": -0.54, "nearest_neighbours_Å": {"Si": [2.47, 2.63, 2.68, 2.85, 2.86, 2.97], "Ti": [2.57, 2.71, 2.77, 2.96]}, "bader_charge_e": -0.16, "largest_move_of_a_film_atom_Å": 0.25, "it_and_its_neighbours_Å": "W 0.00 0.00 -0.54; Si -0.41 -2.35 0.10; Ti 0.91 -1.59 -2.35; Si 1.43 2.16 -0.09; Si -2.67 0.26 -0.50; Ti -1.29 2.33 -0.05; Ti -1.18 0.85 -2.89; Si -1.77 -1.54 -2.16; Si 1.52 0.84 -2.80; Ti 2.95 0.18 -0.62; Si 2.08 -2.05 0.04"}}, {"site_under_the_outermost_atoms_Å": 2.8, "the_guest_lies": "in the site", "formation_energy_eV": {"rev-vdW-DF2": 1.57, "RPBE": 1.52, "BEEF-vdW": 1.57, "r²SCAN+rVV10": 1.63, "range": "0.11 eV, 7% of their mean size", "signs": "agree"}, "energy_over_that_at_4.6_Å_eV": {"rev-vdW-DF2": -0.42, "RPBE": -0.44, "BEEF-vdW": -0.45, "r²SCAN+rVV10": -0.47, "range": "0.05 eV, 11% of their mean size", "signs": "agree"}, "in_rev-vdW-DF2": {"move_off_the_site_Å": 0.26, "height_over_the_clean_face's_outermost_atoms_Å": -2.98, "nearest_neighbours_Å": {"Si": [2.59, 2.62, 2.67, 2.67, 2.69, 2.99, 3.05], "Ti": [2.6, 2.63, 2.65, 2.75, 2.91]}, "bader_charge_e": -0.3, "largest_move_of_a_film_atom_Å": 0.19, "it_and_its_neighbours_Å": "W 0.00 0.00 -2.98; Si 1.47 2.00 -2.26; Ti -1.32 2.10 -2.20; Si -0.58 -2.46 -2.31; Ti 0.85 -1.90 -4.59; Ti -1.30 0.57 -5.23; Si -2.67 -0.01 -2.88; Si 1.34 -0.63 -0.76; Si 1.49 0.51 -5.17; Ti -1.27 -0.68 -0.65; Ti 2.90 -0.06 -2.85; Si 0.12 2.57 -4.52; Si -1.90 -1.82 -4.54"}}, {"site_under_the_outermost_atoms_Å": 4.6, "the_guest_lies": "in the site", "formation_energy_eV": {"rev-vdW-DF2": 1.99, "RPBE": 1.96, "BEEF-vdW": 2.03, "r²SCAN+rVV10": 2.1, "range": "0.14 eV, 7% of their mean size", "signs": "agree"}, "in_rev-vdW-DF2": {"move_off_the_site_Å": 0.22, "height_over_the_clean_face's_outermost_atoms_Å": -4.79, "nearest_neighbours_Å": {"Ti": [2.56, 2.57, 2.64, 2.84, 2.87], "Si": [2.61, 2.63, 2.67, 2.72, 2.8, 3.02, 3.03]}, "bader_charge_e": -0.29, "largest_move_of_a_film_atom_Å": 0.11, "it_and_its_neighbours_Å": "W 0.00 0.00 -4.79; Ti 0.80 2.40 -5.16; Ti -1.32 -2.17 -5.17; Si 1.44 -2.15 -5.12; Si -0.59 1.72 -2.89; Ti -1.36 0.61 -6.97; Si 1.43 0.65 -6.95; Si -2.71 -0.07 -4.61; Si 1.35 -0.67 -2.43; Ti 2.83 -0.06 -4.61; Ti -1.34 -0.65 -2.34; Si 0.09 -1.46 -7.43; Si -1.95 2.29 -5.13"}}], "run_times": ["rev-vdW-DF2 single points on a crystal at several volumes in VASP, 3 runs (1 to 6 atoms): 395 to 784 s each on 16 vCPUs (AMD EPYC).", "RPBE single points on a crystal at several volumes in VASP, 3 runs (1 to 6 atoms): 21 to 281 s each on 16 vCPUs (AMD EPYC).", "BEEF-vdW single points on a crystal at several volumes in VASP, 3 runs (1 to 6 atoms): 228 to 917 s each on 16 vCPUs (AMD EPYC, Intel Xeon).", "r²SCAN+rVV10 single points on a crystal at several volumes in VASP, 3 runs (1 to 6 atoms): 94 to 1,004 s each on 16 vCPUs (AMD EPYC).", "a search with the learned potential PET-MAD, 5 runs (60 atoms): 50 to 69 s each on 16 vCPUs (AMD EPYC).", "rev-vdW-DF2 relaxation of a slab in VASP, with the learned potential PET-MAD choosing the steps, 9 runs (60 atoms): 544 to 1,246 s each on 16 vCPUs (AMD EPYC, Intel Xeon).", "rev-vdW-DF2 single point on a slab in VASP, with Bader's charges by critic2, 5 runs (60 atoms): 597 to 2,422 s each on 16 vCPUs (AMD EPYC, Intel Xeon).", "RPBE, BEEF-vdW and r²SCAN+rVV10 single points on a slab in VASP, 5 runs (60 atoms): 2,307 to 3,959 s each on 16 vCPUs (AMD EPYC, Intel Xeon).", "rev-vdW-DF2 test for spin in VASP, 5 runs (60 atoms): 1,076 to 1,679 s each on 16 vCPUs (AMD EPYC, Intel Xeon)."]}